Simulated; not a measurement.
{"title": "A matched pair for the selective deposition of Ru: Ru(PhEt)(Et-chd), with no inhibitor, on TiN(100) and on Si₃N₄", "precursor": "Ru(PhEt)(Et-chd) [(1-ethyl-1,4-cyclohexadiene)(ethylbenzene)ruthenium]", "co-reactant": "H₂ [hydrogen]", "series": ["Selective deposition: each precursor, with no inhibitor, on two surfaces. The first is bare TiN(100), and the second is amorphous Si₃N₄ with 4.3 NH₂ and 4.3 NH per nm²"], "method": "Plane-wave PAW DFT, on periodic slabs. Learned potentials quenched any glass and proposed the poses and paths, and r²SCAN+rVV10 refined the lowest, so it gives the structures, bond lengths and charges. The other functionals' energies are single points on those structures, with hybrids only where the slab has a gap. A lower pose or path may exist, and only a few sorts of first reaction were searched.", "known_errors": "Such calculations failed our test of whether they predict a measured selectivity. A kinetic rule, which we fixed beforehand, turned their energies into a call of growth on one surface, on the other, or with no selectivity. It was right for 22 of 50 published cases (44%), where always saying “no selectivity” is right for 25. Of the 25 selective cases it got 6 and had 3 backwards, and it called 9 of the other 25 selective. Where all the functionals agreed it was right for 19 of 38. On 24 further cases it got 11, as does that same guess. This tests the slabs, the energies and that rule together, and says nothing of any one energy's accuracy. The simpler comparisons of rates that are given here weren't tested themselves, and neither they nor the methods' agreement should be read as a forecast of whether or where a film grows. Each surface is one small, ideal patch, which is taken to stay as it is. A rate is that of the most reactive site that was found, however scarce, so a face with few such sites can seem as reactive as one with many. Steps, grain boundaries, dirt, later reactions, the precursor's decomposition in the gas and the growth of nuclei are left out, so a ratio of first steps' rates isn't a film's selectivity. This method's transition states missed our check against measurements: r²SCAN+rVV10 put 18 of 19, mostly of small molecules on silicon and metals, lower against the gas than experiments do, and was off by 0.38 eV on average (76% of their mean size, or 3.7 decades in a rate at 250 °C), and rev-vdW-DF2 by 0.30 eV (59%). A second check judged r²SCAN+rVV10's mean errors by pass marks that we fixed beforehand. Its measurements are mostly of small molecules, and its desorptions mostly of weakly bound ones, near 200 K. The 55 free-energy barriers to desorption from metals were 22% off, mostly too high, which passes, but is no better than guessing one value for all (rev-vdW-DF2 was 30% off, mostly too low, and misses). Without Au and Ag r²SCAN+rVV10's error is 32%, which would miss. The 31 on bare oxides and graphite were 18% off, which passes (rev-vdW-DF2 was 29% off, and misses). The 20 prefactors of desorption were 1.5 decades off, mostly too high, which only just passes, but is no better than guessing one value for all. The 16 free-energy barriers to a first reaction on metals were 26% off, mostly too low, which misses (rev-vdW-DF2 was 26% off, mostly too low, and misses). The 14 free-energy barriers to a layer's decomposition on metals were 51% off, mostly too high, which misses, and is no better than guessing one value for all (rev-vdW-DF2 was 50% off, and misses). The worst was four times too high, in a perfect layer that left its fragments no free site, and 3 more layers gave no value. The 10 chances that a precursor reacts at a collision were 4.2 decades off, too high in 8, which misses, and is no better than guessing one value for all (rev-vdW-DF2 was 4.0 decades off, too high in 8, and misses). About half of those references are our estimates from the dose that saturates a face, whereas the calculation is for its best site. The 12 chances that H₂ or CH₄ reacts at a collision with a metal were 1.6 decades off, too high in 12, which passes (rev-vdW-DF2 was 1.0 decades off, too high in 10, and passes). The 43 full layers' densities were 27% off, which misses. On metals the outcome was right for 42 of 43 molecules that react on heating, and 18 of 27 that leave whole, which misses. Another 5 of its slowest cases hadn't ended. No rate was checked for a precursor of Mo, Ru or Hf, on a native oxide, or for any precursor on a layer. The Si₃N₄ slab isn't in its lowest form. The values here count from the slab as it was prepared, unless they say otherwise.", "definitions": "Energies are electronic ones, in eV, with no zero-point term. A binding energy, a top and a reaction energy count from the surface and the molecule apart, and are negative where they lie lower. A reaction's top is its highest saddle, or what stands in for one, and its products may lie higher still. Its barrier is that top above the whole molecule's bound state, as it's given. No barrier was searched between that state and the gas or a path's start, so the desorption barrier is taken as the binding's size. A reaction's values are those of the site where its path was followed, and its product may lie lower at another. A table of the fastest reaction's rates takes each method's own fastest at each temperature. A star marks what is bound to the surface, and ·H a molecule or ligand that has taken up a hydrogen.", "rates": {"about": "Rates are by transition-state theory, from each named method's energies on r²SCAN+rVV10's structures, with a value for each temperature. The spread is the range of the methods' logarithms. rev-vdW-DF2 and optB88-vdW are close kin, so their agreement shows little. Gases are ideal, with their translation, rigid rotation, symmetry number and spin. Calculated vibrations are r²SCAN+rVV10's harmonic ones, of the whole molecule and of the surface's light atoms that it engages. A small imaginary one counts as real, and any under 50 cm⁻¹ is raised to that. Estimated vibrations come from a rule of ours, which turns a gas's rigid motions into soft vibrations and is fitted to calculated ones, so their prefactors are only typical ones. On 919 calculated states, most of them outside that fit, it misses the free energy's thermal part by 12% on average (about 13-fold in a rate at 280 °C), and by far more with bulky ligands, so it's shifted to match a like calculated state where there is one. Where H₂ meets a precursor's fragment, the estimate for a top or an added product is instead the median of the like calculated ones, which misses those by 7% on average. Every site is taken to cover 0.2 nm², to match the calculated one, to ignore its neighbours and to trap each molecule that strikes it while it's empty. Desorption follows from that by detailed balance. “At once” marks a constant over kT/h, about 10¹³ s⁻¹, where this theory fails and no spread is given. A reaction's rate is how fast an unreacted site is converted for good, if that were its only reaction. A product can fall back until its by-product leaves, or until a further step uses it up, which is assumed to take a second. Only the time that a site spends unreacted is counted, unless a reaction's note says otherwise, so a rate can exceed that step's. An H atom that splits off an arriving molecule on a metal is assumed not to return. The rate includes the wait for a molecule, so it can't exceed the collisions, and methods that all reach that limit may still differ on the barrier. Tunnelling, other conformers and a weakly bound molecule's free gliding are left out, so the spread isn't the whole error. These are single steps on an ideal face, and not rates of growth.", "celsius": [150, 250, 350], "pressures_Pa": {"precursor": 10, "co-reactant": 100}}, "surfaces": {"TiN(100)": {"is": "bare TiN(100)", "work_function_eV": {"r²SCAN+rVV10": 2.79}}, "Si₃N₄": {"is": "amorphous Si₃N₄ with 4.3 NH₂ and 4.3 NH per nm²", "note": "This is one patch of 1.2 nm² of one glass, whose sites differ from each other and from other patches'. Its top has tetrahedra that share an edge, which may be unusually reactive.", "slab's_band_edges_from_the_vacuum_eV": {"r²SCAN+rVV10": {"highest_filled": -4.53, "lowest_empty": -0.76}, "HSE06-D3(BJ)": {"highest_filled": -5.15, "lowest_empty": -0.75}}}}, "precursor_on_the_clean_surfaces": {"TiN(100)": {"cell": "1.16 nm², 104 atoms before the gas, 3×3 k-points and 510 eV", "doubts": ["Some of these results are doubtful; see the notes after them."], "whole_molecule": {"held_by": "no bond or hydrogen bond, going by distances", "shortest_distances_Å": {"its H to the face's Ti": 2.38}, "its_most_stretched_bond": "Ru–C, by 4%", "bader_charge_of_the_bound_molecule_e": -0.11, "binding_energy_eV": {"r²SCAN+rVV10": -1.24, "rev-vdW-DF2": -1.01, "optB88-vdW": -1.31, "spread": "0.30 eV (24%)"}, "vibrations": "calculated", "desorption": {"log10_rate_constant_per_second": {"r²SCAN+rVV10": [4.2, 6.9, 8.7], "rev-vdW-DF2": [7.0, 9.2, 10.6], "optB88-vdW": [3.4, 6.2, 8.1], "spread": [3.6, 3.0, 2.5]}}}, "fastest_reaction_by_r²SCAN+rVV10_at_250_C": {"equation": "Ru(PhEt)(Et-chd) → Ru(PhEt)* + Et-chd*", "doubts": ["Some of these results are doubtful; see the notes after them."], "sort": "scission of its Ru–Et-chd bond", "lengths_at_its_top_Å": {"Ru–C, parting": 2.12}, "bader_charge_of_the_gas's_atoms_at_its_end_e": -0.46, "barrier_eV": {"r²SCAN+rVV10": 1.35, "rev-vdW-DF2": 1.4, "optB88-vdW": 1.29, "spread": "0.11 eV (8%)"}, "top_eV": {"r²SCAN+rVV10": 0.11, "optB88-vdW": -0.02}, "vibrations": "calculated", "log10_prefactor_per_second_at_250_C": 13.0, "notes_on_the_results": {"doubts": ["Another proposed path, which might be lower, came to nothing in DFT.", "Its saddle is very loose, or another motion's.", "On its path the molecule comes near its periodic image, so the values include that contact.", "Its reaction energy is that of a lower form of the product, to which no way was calculated."]}}, "log10_rate_of_the_fastest_reaction_per_site_per_second": {"r²SCAN+rVV10": [-3.4, -2.8, -2.5], "rev-vdW-DF2": [-6.5, -5.5, -4.8], "optB88-vdW": [-2.4, -1.5, -1.5], "spread": [4.1, 4.0, 3.3]}, "other_reactions": [{"equation": "Ru(PhEt)(Et-chd) → Ru(Et-chd)* + PhEt*", "notes_on_the_results": {"doubts": ["No path was found."]}}], "notes_on_the_results": {"doubts": ["The bound molecule comes within 2.4 Å of its periodic image, so its energy includes that contact.", "The lowest pose, at -1.90 eV in r²SCAN+rVV10, has one of the molecule's own bonds open. It isn't taken as the bound molecule, as a reaction's path opens such a bond on its way. That can be easy, and a molecule that settles in that pose is held more firmly, and may face higher barriers, than is given.", "No result was reached for scission of its Ru–PhEt bond, which might be fast."]}}, "Si₃N₄": {"cell": "1.16 nm², 105 atoms before the gas, 1×1 k-points and 510 eV", "doubts": ["Some of these results are doubtful; see the notes after them."], "whole_molecule": {"held_by": "no bond or hydrogen bond, going by distances", "shortest_distances_Å": {"its H to the face's Si": 2.91}, "bader_charge_of_the_bound_molecule_e": -0.02, "binding_energy_eV": {"r²SCAN+rVV10": -1.01, "rev-vdW-DF2": -0.88, "optB88-vdW": -1.17, "HSE06-D3(BJ)": -1.16, "ωB97M-V": -1.13, "spread": "0.29 eV (29%)"}, "vibrations": "calculated", "desorption": {"log10_rate_constant_per_second": {"r²SCAN+rVV10": [7.4, 9.5, 10.8], "rev-vdW-DF2": [8.9, 10.7, 11.9], "optB88-vdW": [5.5, 7.9, 9.5], "HSE06-D3(BJ)": [5.7, 8.1, 9.7], "ωB97M-V": [8.3, 9.9]}}}, "fastest_reaction_by_r²SCAN+rVV10_at_250_C": {"equation": "Ru(PhEt)(Et-chd) → Ru(PhEt)* + Et-chd", "doubts": ["Its top is the highest structure on the lowest way through all that DFT's search calculated, and may be no true saddle.", "Some of these results are doubtful; see the notes after them."], "sort": "loss of its Et-chd to the gas", "lengths_at_its_top_Å": {"Ru–C, parting": 4.72, "Ru–N, forming": 2.32}, "barrier_eV": {"r²SCAN+rVV10": 2.09, "rev-vdW-DF2": 2.38, "optB88-vdW": 2.12, "HSE06-D3(BJ)": 1.97, "spread": "0.41 eV (20%)"}, "top_eV": {"r²SCAN+rVV10": 1.08, "rev-vdW-DF2": 1.5, "optB88-vdW": 0.95, "HSE06-D3(BJ)": 0.81, "spread": "0.69 eV (64%)"}, "desorption_barrier_of_the_by_product_eV": {"rev-vdW-DF2": 0.47, "optB88-vdW": 0.73, "HSE06-D3(BJ)": 0.61}, "vibrations": "calculated", "log10_prefactor_per_second_at_250_C": 15.1, "notes_on_the_results": {"doubts": ["An approximate top stands in for its transition state, so its rate is rough.", "The total spin changes on its way, and that crossing wasn't calculated."]}}, "log10_rate_of_the_fastest_reaction_per_site_per_second": {"r²SCAN+rVV10": [-13.9, -10.6, -8.7], "rev-vdW-DF2": [-18.1, -14.4, -12.0], "optB88-vdW": [-8.0], "HSE06-D3(BJ)": [-10.8, -8.1, -6.5]}, "other_reactions": [{"equation": "N–H* + Ru(PhEt)(Et-chd) → N–Ru(PhEt)(Et-chd·H)*", "doubts": ["Some of these results are doubtful; see the notes after them."], "r²SCAN+rVV10": {"top_eV": 0.8}, "notes_on_the_results": {"doubts": ["At 250 °C its product mostly falls back.", "Its path passes through a reacted state 0.4 eV below its product in r²SCAN+rVV10, in which the new bonds aren't yet those of the equation. The reaction may stop there, and that earlier step has no rate of its own here."]}}, {"equation": "N–H* + Ru(PhEt)(Et-chd) → N–Ru(Et-chd)(PhEt·H)*", "doubts": ["Some of these results are doubtful; see the notes after them."], "r²SCAN+rVV10": {"top_eV": 0.96}, "notes_on_the_results": {"doubts": ["At 250 °C its product mostly falls back.", "On its path the molecule comes near its periodic image, so the values include that contact."]}}], "notes_on_the_results": {"doubts": ["The bound molecule comes within 2.9 Å of its periodic image, so its energy includes that contact."]}}}, "co_reactant_on_the_clean_surface": {"TiN(100)": {"cell": "1.16 nm², 104 atoms before the gas, 3×3 k-points and 510 eV", "whole_molecule": {"held_by": "no bond or hydrogen bond, going by distances", "shortest_distances_Å": {"its H to the face's Ti": 2.24}, "bader_charge_of_the_bound_molecule_e": -0.02, "binding_energy_eV": {"r²SCAN+rVV10": -0.18, "rev-vdW-DF2": -0.12, "optB88-vdW": -0.13, "spread": "0.06 eV (33%)"}, "vibrations": "calculated", "desorption": {"log10_rate_constant_per_second": {"r²SCAN+rVV10": ["at once", "at once", "at once"], "rev-vdW-DF2": ["at once", "at once", "at once"], "optB88-vdW": ["at once", "at once", "at once"]}}}, "fastest_reaction_by_r²SCAN+rVV10_at_250_C": {"equation": "H₂ → H* + H*, on the face's metal atoms", "doubts": ["Some of these results are doubtful; see the notes after them."], "sort": "scission of its H–H bond on the face's metal atoms", "lengths_at_its_top_Å": {"H–H, parting": 1.4}, "bader_charge_of_the_gas's_atoms_at_its_end_e": -1.01, "barrier_eV": {"r²SCAN+rVV10": 1.18, "rev-vdW-DF2": 1.27, "optB88-vdW": 1.26, "spread": "0.09 eV (8%)"}, "top_eV": {"r²SCAN+rVV10": 1.01, "rev-vdW-DF2": 1.16, "optB88-vdW": 1.13, "spread": "0.15 eV (15%)"}, "reaction_energy_eV": {"r²SCAN+rVV10": 0.34, "rev-vdW-DF2": 0.64, "optB88-vdW": 0.52, "spread": "0.30 eV (88%)"}, "vibrations": "calculated", "log10_prefactor_per_second_at_250_C": 12.2, "notes_on_the_results": {"doubts": ["By r²SCAN+rVV10 at 250 °C its H could return within a second, so its rate holds only if that H is carried off."]}}, "log10_rate_of_the_fastest_reaction_per_site_per_second": {"r²SCAN+rVV10": [-7.3, -5.1, -3.6], "rev-vdW-DF2": [-9.1, -6.6, -4.8], "optB88-vdW": [-6.3, -4.6]}, "other_reactions": [{"equation": "H₂ → H* + H*, with one H going to the face's N", "r²SCAN+rVV10": {"top_eV": 0.68, "reaction_energy_eV": 0.59}, "notes_on_the_results": {"doubts": ["At 250 °C its product mostly falls back."]}}]}}, "comparison": {"about": "These are calculated steps on ideal slabs, and no forecast of whether or where a film grows, even where the methods agree. A rule that we built on such steps called 22 of 50 published cases of selective deposition rightly (44%), where always saying “no selectivity” gets 25. What follows comes from the same states as the rates above. The precursor's uptake is how often an empty site gains it for at least a second. Where the bound molecule stays that long, every collision is assumed to count, less any that a calculated saddle before that state turns back. Otherwise it's the collisions times the chance of its likeliest reaction that leaves its central atom there. It has a range where a product can fall back or carry that atom off, or where the whole molecule, if it ignored its neighbours, would fill most sites but leaves within a second, as the further step that uses that state up takes a second or no time. Where r²SCAN+rVV10 has a by-product leave within that second, its calculated exit is the further step, and gives no range.", "log10_of_the_precursor's_uptake_on_TiN(100)_over_that_on_Si₃N₄": {"r²SCAN+rVV10": ["8.6 to 10.9", 7.9, 6.2], "rev-vdW-DF2": ["5.5 to 11.6", "4.7 to 8.9", "4.2 to 7.2"], "optB88-vdW": ["5.9 to 18.2", "5.0 to 8.8", "4.4 to 6.5"], "spread": [7.3, 3.2, 2.0]}, "at_250_C": "By r²SCAN+rVV10, on TiN(100) the precursor is taken up by reacting (Ru(PhEt)(Et-chd) → Ru(PhEt)* + Et-chd*), at about 10^-3 s⁻¹. On TiN(100) that reaction may have an easier way than the one that is given, so the rate may be too low. On TiN(100) a reaction whose path wasn't found could be faster. On Si₃N₄ the precursor is taken up by reacting (Ru(PhEt)(Et-chd) → Ru(PhEt)* + Et-chd), at under 10^-10 s⁻¹. On Si₃N₄ the top is approximate, so the rate is rough. On Si₃N₄ that reaction may have an easier way than the one that is given, so the rate may be too low. Its calculated uptake is at least tenfold faster on TiN(100) by all 3 methods. It's under 10^-4 s⁻¹ on both by rev-vdW-DF2."}, "run_times": {"about": "Measured hours of all the calculations that this pair draws on, most of which other records share. A card is a GPU.", "programs": ["dft", "dft", "PET-MAD-S 1.6.0", "simple-dftd3 1.7"], "r²SCAN+rVV10": {"core_hours": 1378.14, "card_hours": 2.1}, "rev-vdW-DF2": {"core_hours": 70.97}, "optB88-vdW": {"core_hours": 65.2}, "HSE06-D3(BJ)": {"core_hours": 52.43, "card_hours": 0.11}, "ωB97M-V": {"core_hours": 77.93, "card_hours": 0.17}, "searches, and other runs": {"core_hours": 526.96, "card_hours": 0.32}}}